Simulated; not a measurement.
{"material": "Ti₂AlC on CdSe(0001)", "family": "semiconductors under one contact", "design": {"semiconductor": "CdSe", "face": "(0001)", "contact": "Ti2AlC"}, "name": "Ti₂AlC on CdSe(0001)", "semiconductor": "CdSe", "semiconductor_face": "(0001)", "contact": "Ti2AlC", "contact_structure": "MAX phase", "contact_space_group": "P6_3/mmc", "spin": "none, so any magnetic order is left out", "terminating_element": null, "segregated_element": null, "method": "Periodic cells of alternating semiconductor and contact, each with two interfaces and its own orientation of the contact, which takes the strain. The learned potential PET-MAD chose each cell's endings and arrangement. Our DFT code then relaxed all but the semiconductor's middle in r²SCAN (PAW, 480 eV). A barrier joins r²SCAN's Fermi level to the bulk's HSE06 band edges through the electrostatic potential in that middle, with spin–orbit coupling in the valence edge. It is the named face's, and the interface energy is the mean of that face's and the opposite one's. The interface energy is against the bulk semiconductor and the strained contact, whose strain energy is the learned potential's, at the chemical potentials given, which are in the middle of any range that is left free, and against the pure element for any added atoms. That with no reservoir has each cell at the potentials that favour it least, of those that the two crystals allow. A relaxation has settled once its forces are under 0.12 eV/Å and the next step promises under 0.03 eV, or once they are under 0.35 eV/Å and two steps have gained under 0.03 eV.", "check_against_measurements": {"summary": "The calculated electron barriers were compared with 84 published values, for cleanly laid metals and a few silicides on 16 semiconductors, and their difference between two semiconductors under one contact was 0.42 eV off (root mean square), or 0.38 eV without two partly finished cases. Diamond, SiC, GaN and ZnO were then set aside, as their barriers had been 0.6 to 1.2 eV off in separate checks of changing the contact, and on the other eleven it was 0.30 eV off, against 0.58 eV for predicting none, with barriers that were 0.16 eV too low on average, and nearly 0.4 eV on ZnS, ZnTe and CdTe. The difference between two contacts on one III–V crystal was worse than predicting none, and so was that between two nitrides or other such compounds on Si or Ge. On Ge, counting a later comparison, six of the seven contacts that were calculated under 0.35 eV measure 0.49 to 0.60. The ordered alloys, InAs, GaSb, AlSb, AlP, BP, BAs, BeTe, CdSe, the polar faces of CdS, compound contacts on any of these but Si and Ge, hole barriers, interface energies and the effect of changing the face are unchecked.", "properties": {"electron barrier": {"bar": "missed, with an error in a change of 0.42 eV, against a bar of 0.40 and 1.50 for predicting no change, once two partly finished cases are counted", "least_change_taken_as_resolved": "0.45 eV"}}, "failed": {"a barrier's change between two contacts on one III–V crystal": "an error in a change of 0.22 eV, against a bar of 0.40 and 0.17 for predicting no change", "a barrier's change between two nitrides or other such compounds on Si or Ge": "an error in a change of 0.36 eV, against a bar of 0.40 and 0.26 for predicting no change"}}, "notes": ["on this polar face the barrier is rough, as the potential's slope in the semiconductor's middle is followed in a straight line to the face", "every interface is clean and at 0 K; the search lets the outer 3 to 4 Å of each crystal mix, which for a reactive metal can take up most or all of the contact, as that may be only 11 Å thick", "the search is short and can miss the lowest arrangement, and the barriers have no image lowering or band bending", "the k-mesh is shifted to leave out the zone's centre, so states at a band's very edge aren't sampled; a negative barrier means that the Fermi level lies in the band, and its size is rough", "VASP supplied the band edges' small steps from the k-mesh to the true extrema, and the spin–orbit shift", "the search could add or remove outer atoms, so the element that meets the contact needn't be the one that usually ends this face"], "caution": "Some of these results are doubtful; see the notes after them.", "electron_barrier_eV": -0.63, "hole_barrier_eV": 2.04, "hse06_band_gap_eV": 1.41, "interface_energy_J_per_m2": -0.72, "interface_energy_with_no_reservoir_J_per_m2": 1.15, "values_are": "means over the cells", "cells_without_a_result": 0, "barrier_standard_error_eV": 0.14, "barrier_standard_error_is": "from the 0.14 eV by which such a contact's cells usually scatter", "chemical_potentials_against_the_elements_eV": {"Cd": -0.76, "Se": -0.76, "Ti": -0.55, "Al": -1.1, "C": -1.1}, "cells": [{"contact_face": "(0001)", "contact_strains_percent": [-5.2, -5.2], "area_angstrom2": 65.4, "formula": "C36Al27Cd27Se34Ti72", "electron_barrier_eV": -0.63, "hole_barrier_eV": 2.04, "interface_energy_J_per_m2": -0.72, "rough_electron_barrier_at_the_opposite_face_eV": 0.45, "depth_of_the_deepest_atom_whose_bonding_differs_from_the_bulks_angstrom": 3.4, "k_mesh": [4, 4, 1], "largest_force_eV_per_angstrom": 0.066, "relaxation_settled": true, "thickest_mixed_layer_angstrom": 0.0, "contact_atoms": 135, "contact_atoms_over_3.6_angstrom_from_the_semiconductors": 99, "structure_from_the_learned_potential": {"lattice_angstrom": [[8.692, 0.0, 0.0], [-4.346, 7.528, 0.0], [2.892, 0.843, 51.69]], "species": ["Ti", "Ti", "Ti", "Ti", "Ti", "Ti", "Ti", "Ti", "Ti", "C", "C", "C", "C", "C", "C", "C", "C", "C", "Ti", "Ti", "Ti", "Ti", "Ti", "Ti", "Ti", "Ti", "Ti", "Se", "Se", "Se", "Se", "Se", "Cd", "Cd", "Cd", "Se", "Se", "Se", "Se", "Cd", "Cd", "Cd", "Cd", "Se", "Se", "Se", "Se", "Cd", "Cd", "Cd", "Cd", "Se", "Se", "Se", "Se", "Cd", "Cd", "Cd", "Cd", "Se", "Se", "Se", "Se", "Cd", "Cd", "Cd", "Cd", "Se", "Se", "Se", "Se", "Cd", "Cd", "Cd", "Cd", "Se", "Se", "Se", "Se", "Cd", "Cd", "Cd", "Cd", "Se", "Se", "Se", "Se", "Se", "Ti", "Ti", "Ti", "Ti", "Ti", "Ti", "Ti", "Ti", "Ti", "C", "C", "C", "C", "C", "C", "C", "C", "C", "Ti", "Ti", "Ti", "Ti", "Ti", "Ti", "Ti", "Ti", "Ti", "Al", "Al", "Al", "Al", "Al", "Al", "Al", "Al", "Al", "Ti", "Ti", "Ti", "Ti", "Ti", "Ti", "Ti", "Ti", "Ti", "C", "C", "C", "C", "C", "C", "C", "C", "C", "Ti", "Ti", "Ti", "Ti", "Ti", "Ti", "Ti", "Ti", "Ti", "Al", "Al", "Al", "Al", "Al", "Al", "Al", "Al", "Al", "Ti", "Ti", "Ti", "Ti", "Ti", "Ti", "Ti", "Ti", "Ti", "C", "C", "C", "C", "C", "C", "C", "C", "C", "Ti", "Ti", "Ti", "Ti", "Ti", "Ti", "Ti", "Ti", "Ti", "Al", "Al", "Al", "Al", "Al", "Al", "Al", "Al", "Al"], "cartesian_positions_angstrom": [[6.515, 3.753, -16.818], [5.073, 1.222, -16.782], [0.735, 3.771, -16.78], [7.981, 1.23, -16.773], [5.043, 6.265, -16.779], [-0.726, 6.282, -16.772], [3.597, 3.745, -16.773], [2.168, 1.243, -16.752], [2.169, 6.261, -16.75], [5.076, 2.887, -15.629], [-0.708, 2.94, -15.627], [-2.207, 5.43, -15.626], [3.623, 0.424, -15.552], [6.536, 0.401, -15.551], [0.732, 0.394, -15.55], [2.151, 2.914, -15.552], [0.716, 5.446, -15.549], [3.603, 5.41, -15.548], [6.565, 2.096, -14.447], [-0.765, 4.626, -14.442], [5.055, 4.536, -14.44], [3.615, 2.1, -14.361], [0.704, 2.071, -14.357], [-2.159, 7.09, -14.359], [0.742, 7.153, -14.336], [3.653, 7.057, -14.336], [2.115, 4.584, -14.334], [2.171, 1.246, -12.421], [0.142, 3.716, -12.376], [5.323, 1.791, -12.381], [2.168, 6.272, -12.374], [5.396, 5.778, -12.378], [8.074, 1.047, -11.713], [3.376, 3.772, -11.703], [-0.602, 6.466, -11.705], [8.591, 0.197, -9.291], [-0.123, 7.346, -9.285], [2.39, 3.748, -9.279], [6.517, 3.767, -9.452], [2.172, 6.274, -8.43], [4.535, 2.404, -8.394], [-2.361, 6.168, -8.392], [-0.006, 2.722, -8.394], [2.173, 6.273, -5.757], [4.346, 2.509, -5.757], [-2.173, 6.273, -5.757], [0.0, 2.509, -5.757], [0.0, 0.0, -4.877], [6.519, 3.764, -4.877], [0.0, 7.528, -4.877], [2.173, 3.764, -4.877], [0.0, 0.0, -2.212], [6.519, 3.764, -2.212], [0.0, 7.528, -2.212], [2.173, 3.764, -2.212], [2.173, 6.273, -1.332], [4.346, 2.509, -1.332], [-2.173, 6.273, -1.332], [0.0, 2.509, -1.332], [2.173, 6.273, 1.332], [4.346, 2.509, 1.332], [-2.173, 6.273, 1.332], [0.0, 2.509, 1.332], [0.0, 0.0, 2.212], [6.519, 3.764, 2.212], [0.0, 7.528, 2.212], [2.173, 3.764, 2.212], [0.0, 0.0, 4.877], [6.519, 3.764, 4.877], [0.0, 7.528, 4.877], [2.173, 3.764, 4.877], [2.173, 6.273, 5.757], [4.346, 2.509, 5.757], [-2.173, 6.273, 5.757], [0.0, 2.509, 5.757], [2.166, 6.294, 8.467], [4.36, 2.496, 8.465], [-2.183, 6.267, 8.388], [-0.024, 2.497, 8.467], [2.168, 3.763, 9.153], [-4.338, 7.519, 9.266], [4.318, -0.013, 9.259], [-2.178, 3.777, 9.268], [2.172, 3.76, 11.876], [-3.799, 7.214, 11.918], [-0.546, 7.212, 11.917], [-2.172, 4.398, 11.919], [6.519, 1.257, 11.94], [5.07, 5.44, 13.789], [2.174, 0.421, 13.788], [-0.726, 5.441, 13.79], [0.718, 2.928, 13.849], [3.627, 2.929, 13.85], [2.172, 5.445, 13.849], [5.103, 0.439, 13.884], [7.936, 0.439, 13.884], [6.519, 2.894, 13.885], [-2.172, 6.275, 14.967], [3.618, 6.271, 15.026], [3.622, 1.261, 15.025], [-0.72, 3.763, 15.027], [0.726, 1.261, 15.026], [5.067, 3.764, 15.027], [0.728, 6.271, 15.026], [2.174, 3.765, 15.038], [6.52, 1.256, 15.15], [-2.172, 4.612, 16.213], [-3.613, 7.107, 16.212], [-0.732, 7.107, 16.212], [2.174, 2.086, 16.228], [3.628, 4.606, 16.229], [0.719, 4.606, 16.229], [-0.706, 2.104, 16.265], [2.173, 7.09, 16.264], [5.052, 2.103, 16.265], [3.611, 2.936, 18.552], [2.169, 5.435, 18.553], [0.726, 2.936, 18.553], [5.058, 0.419, 18.55], [-0.732, 5.443, 18.539], [6.515, 2.94, 18.55], [2.168, 0.42, 18.539], [5.068, 5.443, 18.54], [7.97, 0.419, 18.55], [2.167, 2.091, 20.867], [0.718, 4.602, 20.867], [-0.73, 2.092, 20.863], [-0.732, 7.11, 20.866], [-2.179, 4.603, 20.866], [5.064, 2.092, 20.863], [-3.626, 7.11, 20.866], [3.617, 4.602, 20.867], [2.167, 7.11, 20.863], [2.167, 3.765, 22.061], [0.719, 6.274, 22.061], [-0.73, 3.765, 22.06], [3.616, 1.255, 22.061], [-2.179, 6.274, 22.062], [5.065, 3.765, 22.061], [0.718, 1.255, 22.061], [3.616, 6.274, 22.061], [6.514, 1.256, 22.059], [3.617, 2.929, 23.26], [2.168, 5.439, 23.26], [0.719, 2.929, 23.26], [5.066, 0.42, 23.259], [-0.73, 5.438, 23.26], [6.514, 2.929, 23.259], [2.168, 0.42, 23.261], [5.065, 5.438, 23.261], [7.962, 0.42, 23.259], [2.167, 2.095, 25.577], [0.718, 4.604, 25.577], [-0.731, 2.095, 25.577], [-0.73, 7.113, 25.577], [-2.179, 4.604, 25.577], [5.064, 2.094, 25.577], [-3.628, 7.113, 25.577], [3.615, 4.604, 25.577], [2.167, 7.113, 25.577], [3.618, 2.925, 27.892], [2.169, 5.434, 27.892], [0.72, 2.925, 27.892], [5.066, 0.416, 27.892], [-0.728, 5.434, 27.892], [6.515, 2.925, 27.892], [2.169, 0.416, 27.891], [5.066, 5.434, 27.891], [7.964, 0.416, 27.891], [2.17, 3.76, 29.085], [0.721, 6.269, 29.085], [-0.728, 3.759, 29.085], [3.618, 1.25, 29.084], [-2.176, 6.268, 29.083], [5.067, 3.759, 29.084], [0.721, 1.251, 29.084], [3.618, 6.269, 29.084], [6.516, 1.25, 29.084], [2.171, 2.088, 30.285], [0.721, 4.597, 30.288], [-0.728, 2.087, 30.286], [-0.729, 7.107, 30.285], [-2.178, 4.596, 30.284], [5.067, 2.088, 30.285], [-3.625, 7.106, 30.282], [3.619, 4.598, 30.285], [2.169, 7.108, 30.284], [3.616, 2.927, 32.607], [2.169, 5.444, 32.598], [0.72, 2.918, 32.598], [5.06, 0.421, 32.608], [-0.742, 5.436, 32.598], [6.508, 2.924, 32.607], [2.16, 0.418, 32.603], [5.064, 5.44, 32.603], [7.961, 0.413, 32.603]]}, "structure_relaxed_in_r2scan": {"lattice_angstrom": [[8.692, 0.0, 0.0], [-4.346, 7.528, 0.0], [2.896, 0.844, 51.718]], "species": ["Ti", "Ti", "Ti", "Ti", "Ti", "Ti", "Ti", "Ti", "Ti", "C", "C", "C", "C", "C", "C", "C", "C", "C", "Ti", "Ti", "Ti", "Ti", "Ti", "Ti", "Ti", "Ti", "Ti", "Se", "Se", "Se", "Se", "Se", "Cd", "Cd", "Cd", "Se", "Se", "Se", "Se", "Cd", "Cd", "Cd", "Cd", "Se", "Se", "Se", "Se", "Cd", "Cd", "Cd", "Cd", "Se", "Se", "Se", "Se", "Cd", "Cd", "Cd", "Cd", "Se", "Se", "Se", "Se", "Cd", "Cd", "Cd", "Cd", "Se", "Se", "Se", "Se", "Cd", "Cd", "Cd", "Cd", "Se", "Se", "Se", "Se", "Cd", "Cd", "Cd", "Cd", "Se", "Se", "Se", "Se", "Se", "Ti", "Ti", "Ti", "Ti", "Ti", "Ti", "Ti", "Ti", "Ti", "C", "C", "C", "C", "C", "C", "C", "C", "C", "Ti", "Ti", "Ti", "Ti", "Ti", "Ti", "Ti", "Ti", "Ti", "Al", "Al", "Al", "Al", "Al", "Al", "Al", "Al", "Al", "Ti", "Ti", "Ti", "Ti", "Ti", "Ti", "Ti", "Ti", "Ti", "C", "C", "C", "C", "C", "C", "C", "C", "C", "Ti", "Ti", "Ti", "Ti", "Ti", "Ti", "Ti", "Ti", "Ti", "Al", "Al", "Al", "Al", "Al", "Al", "Al", "Al", "Al", "Ti", "Ti", "Ti", "Ti", "Ti", "Ti", "Ti", "Ti", "Ti", "C", "C", "C", "C", "C", "C", "C", "C", "C", "Ti", "Ti", "Ti", "Ti", "Ti", "Ti", "Ti", "Ti", "Ti", "Al", "Al", "Al", "Al", "Al", "Al", "Al", "Al", "Al"], "cartesian_positions_angstrom": [[6.516, 3.751, -16.804], [5.078, 1.228, -16.794], [0.73, 3.774, -16.781], [7.976, 1.238, -16.8], [5.048, 6.26, -16.785], [-0.726, 6.282, -16.803], [3.607, 3.742, -16.804], [2.169, 1.247, -16.758], [2.173, 6.261, -16.781], [5.079, 2.89, -15.623], [-0.712, 2.945, -15.618], [-2.207, 5.428, -15.617], [3.618, 0.423, -15.559], [6.532, 0.41, -15.562], [0.732, 0.398, -15.565], [2.155, 2.911, -15.56], [0.711, 5.441, -15.558], [3.609, 5.412, -15.558], [6.567, 2.091, -14.422], [-0.768, 4.642, -14.414], [5.041, 4.528, -14.412], [3.625, 2.101, -14.362], [0.699, 2.079, -14.365], [-2.168, 7.089, -14.371], [0.734, 7.123, -14.379], [3.636, 7.079, -14.379], [2.147, 4.583, -14.378], [2.172, 1.251, -12.437], [0.095, 3.67, -12.374], [5.32, 1.84, -12.379], [2.177, 6.262, -12.424], [5.454, 5.753, -12.38], [8.086, 0.997, -11.746], [3.333, 3.77, -11.748], [-0.568, 6.505, -11.765], [8.607, 0.172, -9.263], [-0.109, 7.361, -9.271], [2.368, 3.744, -9.258], [6.515, 3.757, -9.419], [2.169, 6.271, -8.446], [4.51, 2.401, -8.415], [-2.342, 6.176, -8.418], [0.0, 2.703, -8.415], [2.173, 6.273, -5.757], [4.346, 2.509, -5.757], [-2.173, 6.273, -5.757], [0.0, 2.509, -5.757], [0.0, 0.0, -4.877], [6.519, 3.764, -4.877], [0.0, 7.528, -4.877], [2.173, 3.764, -4.877], [0.0, 0.0, -2.212], [6.519, 3.764, -2.212], [0.0, 7.528, -2.212], [2.173, 3.764, -2.212], [2.173, 6.273, -1.332], [4.346, 2.509, -1.332], [-2.173, 6.273, -1.332], [0.0, 2.509, -1.332], [2.173, 6.273, 1.332], [4.346, 2.509, 1.332], [-2.173, 6.273, 1.332], [0.0, 2.509, 1.332], [0.0, 0.0, 2.212], [6.519, 3.764, 2.212], [0.0, 7.528, 2.212], [2.173, 3.764, 2.212], [0.0, 0.0, 4.877], [6.519, 3.764, 4.877], [0.0, 7.528, 4.877], [2.173, 3.764, 4.877], [2.173, 6.273, 5.757], [4.346, 2.509, 5.757], [-2.173, 6.273, 5.757], [0.0, 2.509, 5.757], [2.17, 6.292, 8.444], [4.36, 2.497, 8.446], [-2.177, 6.269, 8.372], [-0.021, 2.496, 8.443], [2.171, 3.762, 9.181], [-4.33, 7.515, 9.282], [4.328, -0.013, 9.28], [-2.174, 3.777, 9.284], [2.146, 3.776, 11.868], [-3.806, 7.215, 11.91], [-0.55, 7.216, 11.906], [-2.18, 4.395, 11.906], [6.517, 1.255, 11.951], [5.061, 5.434, 13.791], [2.17, 0.427, 13.79], [-0.724, 5.436, 13.787], [0.717, 2.924, 13.843], [3.625, 2.926, 13.845], [2.173, 5.444, 13.842], [5.088, 0.433, 13.869], [7.94, 0.434, 13.874], [6.515, 2.905, 13.869], [-2.176, 6.275, 14.956], [3.616, 6.268, 15.028], [3.616, 1.264, 15.026], [-0.717, 3.763, 15.022], [0.726, 1.261, 15.028], [5.06, 3.764, 15.027], [0.728, 6.267, 15.021], [2.172, 3.764, 15.023], [6.516, 1.256, 15.129], [-2.171, 4.607, 16.21], [-3.618, 7.107, 16.219], [-0.73, 7.104, 16.21], [2.174, 2.085, 16.237], [3.627, 4.603, 16.237], [0.72, 4.603, 16.241], [-0.707, 2.103, 16.256], [2.171, 7.088, 16.256], [5.052, 2.102, 16.26], [3.613, 2.932, 18.557], [2.172, 5.429, 18.557], [0.73, 2.932, 18.557], [5.065, 0.415, 18.55], [-0.726, 5.437, 18.541], [6.519, 2.933, 18.55], [2.172, 0.418, 18.542], [5.069, 5.437, 18.543], [7.968, 0.417, 18.551], [2.167, 2.092, 20.873], [0.718, 4.601, 20.872], [-0.73, 2.092, 20.872], [-0.731, 7.111, 20.874], [-2.18, 4.602, 20.874], [5.064, 2.092, 20.871], [-3.628, 7.111, 20.871], [3.616, 4.602, 20.873], [2.167, 7.11, 20.872], [2.167, 3.765, 22.067], [0.718, 6.274, 22.066], [-0.73, 3.765, 22.066], [3.616, 1.256, 22.067], [-2.18, 6.275, 22.067], [5.064, 3.765, 22.067], [0.718, 1.255, 22.067], [3.616, 6.275, 22.067], [6.513, 1.256, 22.068], [3.615, 2.929, 23.258], [2.166, 5.438, 23.258], [0.718, 2.929, 23.258], [5.064, 0.42, 23.257], [-0.731, 5.438, 23.258], [6.512, 2.929, 23.258], [2.166, 0.42, 23.259], [5.064, 5.438, 23.258], [7.962, 0.42, 23.258], [2.163, 2.094, 25.582], [0.714, 4.603, 25.582], [-0.734, 2.095, 25.582], [-0.735, 7.113, 25.582], [-2.184, 4.604, 25.582], [5.06, 2.094, 25.581], [-3.632, 7.112, 25.582], [3.611, 4.603, 25.582], [2.163, 7.112, 25.582], [3.614, 2.927, 27.902], [2.166, 5.436, 27.902], [0.717, 2.927, 27.902], [5.063, 0.418, 27.903], [-0.732, 5.437, 27.902], [6.512, 2.928, 27.902], [2.166, 0.418, 27.902], [5.062, 5.437, 27.904], [7.961, 0.418, 27.902], [2.166, 3.763, 29.096], [0.717, 6.273, 29.096], [-0.731, 3.763, 29.096], [3.614, 1.254, 29.097], [-2.18, 6.273, 29.097], [5.063, 3.763, 29.097], [0.718, 1.254, 29.098], [3.614, 6.273, 29.098], [6.512, 1.254, 29.097], [2.166, 2.091, 30.294], [0.719, 4.599, 30.288], [-0.73, 2.092, 30.29], [-0.732, 7.109, 30.29], [-2.18, 4.599, 30.292], [5.064, 2.091, 30.287], [-3.629, 7.109, 30.29], [3.614, 4.6, 30.291], [2.166, 7.109, 30.293], [3.622, 2.93, 32.625], [2.171, 5.44, 32.613], [0.725, 2.921, 32.613], [5.062, 0.417, 32.625], [-0.73, 5.432, 32.612], [6.518, 2.921, 32.622], [2.162, 0.413, 32.618], [5.072, 5.44, 32.616], [7.968, 0.409, 32.616]]}}], "notes_on_the_results": {"notes": ["in cell 1 the two interfaces together are rich in the semiconductor's anions, as the search could choose among a face's endings and add atoms; a real contact with fewer to draw on could have another barrier", "at electron barriers under 0.16 eV the Fermi level is inside r²SCAN's own conduction band, whose electrons may hold the barrier up", "a negative interface energy may mean that the two crystals gain by reacting, or may come from where a free chemical potential was put in its range. The barrier is that of the arrangements found, and another search could give a different one", "the search could add or remove atoms at the chemical potentials given, as if from a reservoir, and the interface energy includes what that gained; had the two crystals been their only source, with pure elements left over, the same cells would give 1.15 J/m², or less if those elements reacted in turn", "the calculated gap is 0.2 to 0.4 eV narrower than the measured one"]}, "run_times": ["structure search with the learned potential PET-MAD, 2 runs (122 to 196 atoms): 942 to 1,079 s each on 16 vCPUs (AMD EPYC).", "r²SCAN relaxation in our DFT code (196 atoms): 298 s on 16 vCPUs (AMD EPYC).", "r²SCAN single point in our DFT code (196 atoms): 649 s on 60 vCPUs (Intel Xeon)."]}